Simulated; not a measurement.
{"formula": "In3AlP4", "space_group": "P-43m", "property": "point defect", "of": {"defect": "P on Al's site"}, "method": {"name": "DD-RSH-CAM supercell at one k-point, with the atoms held where r²SCAN left them after a search in PBEsol, and corrected for its size", "program": "VASP 6.6.1, with our DFT code for the band gap and the permittivities, and pydefect 0.10.1 for the correction", "known_error": "This sort of defect wasn't checked systematically, but donors' levels deeper than 0.1 eV were 0.4 eV from measured ones on average, and anion vacancies' 0.2 eV."}, "notes": ["Only the nearest neighbours are listed, so longer bonds may be left out.", "The remaining notes are on the crystal's structure and ground state.", "The gap in r²SCAN is typically 20 to 30% too narrow, by our tests."], "caution": "Some of these results are doubtful; see the notes after them.", "values": {"host_band_gap_eV": 2.08, "stable_charges": [2, 1, 0, -1], "transition_levels": [{"charges": "+2/+1", "above_valence_band_eV": 1.23, "below_conduction_band_eV": 0.85}, {"charges": "+1/0", "above_valence_band_eV": 1.35, "below_conduction_band_eV": 0.72}, {"charges": "0/-1", "above_valence_band_eV": 2.04, "below_conduction_band_eV": 0.03}]}, "structure": {"cell": {"a": 5.793}, "sites": [["In", "3c", 0, 0.5, 0.5], ["Al", "1a", 0, 0, 0], ["P", "4e", 0.2386, 0.2386, 0.2386]], "relaxed_in": "r²SCAN", "starting_structure": "a calculated one from the Alexandria database"}, "ground_state": {"method": "r²SCAN", "program": "our DFT code", "energy_above_hull_meV_per_atom": 9, "magnetic_order": "none"}, "notes_on_the_results": {"notes": ["Charges from +2 to −2 were calculated, in a supercell of 48 atoms whose images lie 10.0 Å apart. There, at one mean-value k-point, away from Γ, VASP relaxed 17 defect structures with PBEsol, and then, with r²SCAN, the best at each charge that the defect held. A relaxation stops, often at its first step in the second functional, once it is predicted to gain under 4 meV more in the first or 8 meV in the second, and that gain is counted. One that runs out of steps may have up to 50 meV left. The size correction (after Kumagai and Oba) uses a static permittivity of 11.7.", "VASP then ran DD-RSH-CAM on five of the defect's structures and on the perfect cell, with the atoms held. Those are the states that were stable in r²SCAN or might become so, and the hybrid hasn't tested any other charge. The valence-band top is the perfect cell's highest level, moved by r²SCAN's step from its k-point to the true top, and the gap of 2.1 eV is DD-RSH-CAM's by our DFT code. DD-RSH-CAM's share of exact exchange falls from 100% at short range to 11% at long range, which is the inverse of the crystal's electronic permittivity, and is half way between at 0.4 Å.", "As the Fermi level rises through the gap, the defect's charge goes from +2 to +1, then 0, then −1. (+2/+1) lies 1.23 eV above the valence-band top and 0.85 eV below the conduction-band bottom. (+1/0) lies 1.35 eV above the valence-band top and 0.72 eV below the conduction-band bottom. (0/−1) lies 2.04 eV above the valence-band top and 0.03 eV below the conduction-band bottom.", "Counting from the valence-band top, the study from r²SCAN's energies, in HSE06's gap of 2.0 eV, has (+2/+1) at 1.09 eV; (+1/0) at 1.23 eV; (0/−1) at 1.89 eV. That puts (+2/+1) 0.92 eV, (+1/0) 0.77 eV and (0/−1) 0.11 eV below HSE06's conduction-band bottom.", "At a charge of +2, it has 4 P at 2.25 Å, where Al had 4 P at 2.39 Å. At a charge of +1, with one unpaired electron and 78% of the atoms' spin on five P, it has 4 P at 2.32 to 2.35 Å, where Al had 4 P at 2.39 Å. At a charge of 0, it has 3 P at 2.25 Å, where Al had 4 P at 2.39 Å (of which 1 P is now 3.61 Å away), and lies 1.3 Å off the site. At a charge of −1, with one unpaired electron and 60% of the atoms' spin on two P, it has 3 P at 2.28 to 2.40 Å, where Al had 4 P at 2.39 Å (of which 1 P is now 3.37 Å away), and lies 1.1 Å off the site.", "The charge +1 is stable by only 0.06 eV, which is within this method's error, so it may not be stable at all. The level (0/−1) lies so near the conduction-band bottom that the charge −1 may not be stable."]}, "run_times": {"this_property": ["Our DFT code, r²SCAN DFPT permittivity and Born charges with their ground state (8 atoms, 5×5×5 k-mesh, further k-points of its own for the field's response): 28 s on 4 vCPUs (AMD EPYC).", "Our DFT code, RPA@r²SCAN dielectric matrix at one q-point with its ground state (8 atoms, 4 k-points, 811 empty bands, 150 eV screening cutoff): 12 s on 16 vCPUs (AMD EPYC).", "Our DFT code, DD-RSH-CAM single point (8 atoms, 54 k-points): 16 s on 16 vCPUs (AMD EPYC).", "Our DFT code, DD-RSH-CAM's screened stand-in single point with band energies (8 atoms, 54 k-points, bands at 1 k-point): 23 s on 16 vCPUs (AMD EPYC).", "Our DFT code, r²SCAN single point (8 atoms, 54 k-points): 5 s on 4 vCPUs (AMD EPYC).", "Our DFT code, HSE06 single point with band energies (8 atoms, 54 k-points, bands at 1 k-point): 16 s on 16 vCPUs (AMD EPYC).", "Our DFT code, r²SCAN single point with band energies (8 atoms, 5×5×5 k-mesh, bands at 4 k-points): 6 s on 4 vCPUs (AMD EPYC).", "Our DFT code, r²SCAN DFPT Γ-point phonons, permittivity and Born charges with their ground state (8 atoms, 5×5×5 k-mesh, further k-points of its own for the field's response): 20 s on 16 vCPUs (AMD EPYC).", "pydefect, finite-size charge corrections, 21 runs: 1 to 3 s each on 4 vCPUs, summing to 39 s.", "Its runs, timed or not, include those on the perfect crystal, and the semilocal search for the defect's structures."]}}